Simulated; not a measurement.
{"formula": "AgZnAl2", "space_group": "C2/m", "property": "optical response and colour of a metal", "method": {"name": "r²SCAN", "program": "dft", "known_error": "In our tests on 21 metals, its reflectance near 633 nm missed the measured one by 4 percentage points in the median, but by 19 to 28 in copper, TiN and AuAl₂, and in an earlier test by 38 in VN."}, "notes": ["The spectrum is that of independent particles, without local fields or spin–orbit coupling. The free electrons' damping isn't calculated, but taken as 0.1 eV. The transitions between bands are smeared by 0.1 eV, and their lifetimes, which would smooth peaks and dips, are left out.", "A reflectance is a flat surface's at normal incidence, and the colour is that of its mirror reflection in daylight. They and ε are means over polarisations. The film is free-standing and has that mean ε, and the sunlight is AM1.5G. The sphere is far smaller than the wavelength, and a value for a range is a mean over photon energy. The dip is the lowest clear local minimum from 390 to 750 nm, and its place is only rough.", "r²SCAN puts the filled d bands of Ag too high, so any transitions from them begin too low, in a true metal by some tenths of an eV.", "The lowest plasmon is taken as the first energy at which ε₁ rises through zero with an ε₂ under 2, or under 5 if that zero is sharp. The strongest peak of energy loss can lie far higher. Over 8 eV ε₁ often grazes zero, so the plasmon can be many eV wide, and another zero could have counted. Its energy hasn't been tested against measurement."], "caution": "The crystal's structure or ground state is in some doubt; see the notes after the results.", "values": {"unscreened_plasma_energy_of_free_electrons_eV": 8.64, "least_unscreened_plasma_energy_over_polarisations_eV": 7.0, "polarisation_of_plasmon_and_onset": "in the direction in which the crystal conducts best", "lowest_plasmon_eV": 13.59, "interband_onset_eV": null, "reflectance_percent": {"450 nm": 76, "550 nm": 74, "633 nm": 79, "650 nm": 80}, "permittivity_at_633_nm": {"ε1": -24, "ε2": 22}, "dip_in_reflectance": {"wavelength_nm": 530, "reflectance_percent": 74}, "interband_ε2": {"0.5 eV": 74, "0.75 eV": 67, "1 eV": 55, "1.25 eV": 39, "1.5 eV": 31, "2 eV": 20, "3 eV": 13, "5 eV": 2.6}, "plasmonic_quality_−ε1/ε2_at_633_nm": 1.1, "colour_CIELAB": {"L*": 90, "a*": 2, "b*": 0, "C*": 3}, "sunlight_absorbed_by_an_opaque_piece_percent": 19, "daylight_through_a_10_nm_film_percent": 15, "width_of_hyperbolic_range_eV": 0.0, "absorption_of_a_small_sphere_in_water_um2_per_um3": {"400 to 700 nm": 8.3, "700 to 1350 nm": 1.8}, "mean_interband_ε2_from_800_to_2500_nm": 52}, "structure": {"cell": {"a": 8.842, "b": 2.938, "c": 4.996, "beta": 100.69}, "sites": [["Ag", "2a", 0, 0, 0], ["Zn", "2d", 0, 0.5, 0.5], ["Al", "4i", 0.2484, 0, 0.7453]], "relaxed_in": "r²SCAN", "starting_structure": "a calculated one from the Alexandria database"}, "ground_state": {"method": "r²SCAN", "program": "dft", "energy_above_hull_meV_per_atom": 43, "magnetic_order": "none"}, "notes_on_the_results": {"notes": ["The free electrons' plasma energy is 8.64 eV (9.5 along b, 9.3 at 4° from c and 7.0 nearly perpendicular to the bc plane). The plasmon is given for light polarised in the direction in which the crystal conducts best. With the transitions between bands, the lowest plasmon lies at 13.59 eV, where that polarisation's ε₁ rises through zero and ε₂, with the free electrons' part, is 0.75.", "For light polarised in the direction in which the crystal conducts best, the ε₂ of the transitions between bands is already over 1 at 0.3 eV, the lowest energy that is looked at, so no onset is given. A clear window, in which it stays under 1 just above the plasmon, is looked for only where the plasmon lies under 5 eV.", "At 633 nm, by axis, ε is −28 + 17i along b, −26 + 16i along c and −17 + 33i perpendicular to the bc plane. Depending on the polarisation, the reflectance runs from 71 to 83%, a contrast of 12 points.", "The absorption of a small sphere of it in water has no strong, clear peak between 0.5 and 5 eV, but rises to 102 μm² per μm³ by 5 eV. The sphere's plasmon needs ε₁ near −3.5 and a small ε₂.", "The remaining notes are on the crystal's structure and ground state.", "Another structure of this formula, one from Alexandria in space group R-3m, lies 13 meV per atom below the crystal."]}, "run_times": {"this_property": ["r²SCAN single point with independent-particle optics (4 atoms, 972 k-points, 40 bands, k·p interpolation between the k-points): 41 s on 4 vCPUs (Intel Xeon)."]}}